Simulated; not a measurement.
{"formula": "La6N5S", "space_group": "C2/m", "property": "Bader charges", "method": {"name": "r²SCAN, with Bader's analysis of the density", "program": "our DFT code", "known_error": "In our tests on over 100 crystals, our DFT code's and VASP's mean charges of an element differed by 0.01 e in the median, and by about 0.3 e at most, in perchlorates, where our DFT code's match a calculation with all the electrons."}, "notes": ["A Bader charge is not an oxidation state: in a salt it's usually smaller, and in an alloy it also counts how the atoms share the space.", "Our own script averages the atoms' charges, and gives any maximum of the density on a bond between two like atoms of a non-metal or metalloid to those atoms.", "Electrons between the atoms, as in an electride, count as an atom's unless the density has a maximum there."], "values": {"mean_charges_e": {"La": 1.76, "N": -1.83, "S": -1.42}, "mean_basin_volumes_Å3": {"La": 20.5, "N": 17.7, "S": 25.5}}, "structure": {"cell": {"a": 6.633, "b": 11.487, "c": 6.606, "beta": 109.63}, "sites": [["La", "4i", 0.2347, 0, 0.7707], ["La", "8j", 0.2334, 0.1795, 0.2451], ["N", "2a", 0, 0, 0], ["N", "4g", 0, 0.332, 0], ["N", "4h", 0, 0.169, 0.5], ["S", "2d", 0, 0.5, 0.5]], "relaxed_in": "r²SCAN", "starting_structure": "a calculated one from the Alexandria database"}, "ground_state": {"method": "r²SCAN", "program": "our DFT code", "energy_above_hull_meV_per_atom": 33, "magnetic_order": "none"}, "notes_on_the_results": {"notes": ["The remaining notes are on the crystal's structure and ground state.", "The ground state's Fermi level lies about 0.8 eV above a gap of about 0.3 eV, with 1 electron between them for every 12 atoms."]}, "run_times": {"this_property": ["Our DFT code, r²SCAN single point with Bader charges (12 atoms, 448 k-points): 18 s on 16 vCPUs (AMD EPYC)."]}}